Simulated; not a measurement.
{"formula": "NbCoIrZn", "space_group": "F-43m", "property": "Mössbauer parameters", "of": {"nucleus": "193Ir"}, "method": {"name": "r²SCAN", "program": "dft", "known_error": "These runs use the DFT code's usual PAW data, as the ground state did."}, "notes": ["The hyperfine field rests on the calculated magnetic order, leaves out its orbital and dipolar parts, which can be as large, and isn't given as a value. It has hardly been tested at this nucleus, and may be several times off.", "Spin–orbit coupling is left out, which can move the gradients at and beside Ir. In our tests it moved some heavy elements' by next to nothing, and Bi's in Bi₂Se₃ by over half.", "The gradients are those of the magnetic state, whose order, uneven filling of the orbitals or slight distortion can give a site a gradient or an asymmetry that the structure's symmetry forbids.", "The remaining notes are on the crystal's structure and ground state.", "r²SCAN can give a metal moments that are too large, or that the real one lacks, and can choose the wrong order."], "caution": "The crystal's structure or ground state is in some doubt; see the notes after the results.", "values": {"sites": {"Ir": {"isomer_shift_mm_per_s": 1.14, "quadrupole_splitting_mm_per_s": -0.15, "Vzz_1e21_V_per_m2": -0.97, "asymmetry": 0, "Vzz_axis": "along ⟨100⟩", "contact_hyperfine_field_T": null}}}, "structure": {"cell": {"a": 6.098}, "sites": [["Nb", "4a", 0, 0, 0], ["Co", "4c", 0.25, 0.25, 0.25], ["Ir", "4d", 0.75, 0.75, 0.75], ["Zn", "4b", 0.5, 0.5, 0.5]], "relaxed_in": "r²SCAN", "starting_structure": "a calculated one from the Open Quantum Materials Database"}, "ground_state": {"method": "r²SCAN", "program": "dft", "energy_above_hull_meV_per_atom": 0, "magnetic_order": "antiferromagnetic"}, "notes_on_the_results": {"notes": ["The parameters are for atoms at rest. Velocities are for the γ ray of 73 keV. The splitting has the sign of eQVzz, for the ground level's tabulated quadrupole moment Q of +751 mb (Stone, IAEA, INDC(NDS)-0833, 2021).", "At Ir, a coarser mesh of k-points changes the quadrupole splitting by 0.02 mm/s.", "At Ir the calculation gives a contact hyperfine field of size 21.9 T.", "By Löwdin's projections in the DFT code, Ir's d orbitals hold 8.10 electrons, and dxy + dx²−y² − (dxz + dyz)/2 − dz² is −0.01, with z along the axis of Vzz. These counts move charge from anions to cations, so they compare only between sites with like neighbours, and to about 0.03 electron. A positive imbalance makes Vzz more positive, but uneven p orbitals, which aren't counted, often outweigh it.", "The isomer shift is against Ir metal, from the density at the nucleus by a straight line that is fitted to the measured shifts of 7 sites. So few sites make the known error itself unsure, and five of them are complex ions, which we calculated in salts of our own choice.", "The structure's symmetry would allow no gradient at Ir, but the magnetic order, or a distortion too slight to be shown, breaks that symmetry.", "The remaining notes are on the crystal's structure and ground state.", "In its magnetic order, a distortion strains the crystal by up to 0.4%, which is averaged out in the structure that is given."]}, "run_times": {"this_property": ["r²SCAN single point with electric field gradients (8 atoms, 3,528 k-points, spin-polarised): 86 s on 16 vCPUs (Intel Xeon).", "r²SCAN single point with electric field gradients on a coarser k-mesh as a check (8 atoms, 1,694 k-points, spin-polarised): 5.2 min on 4 vCPUs (Intel Xeon).", "r²SCAN single point (8 atoms, 768 k-points, spin-polarised): 2.8 min on 4 vCPUs (Intel Xeon).", "Together these used 55 vCPU-minutes."]}}